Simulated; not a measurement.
{"formula": "C8H10MnN4O6", "space_group": "P2_1/c", "property": "magnetic ground state among collinear orders", "method": {"name": "r²SCAN+rVV10", "program": "dft", "known_error": "On insulators without a U in our tests, it told rightly whether a magnet has a net moment or is an antiferromagnet in 124 of 135, missed measured ordered moments by 0.4 μB on average, and gave an order to 9 of 22 that really have none. Its competing phases and elements may have used any of our builds. Put on one zero, their energies agreed within 0.13 meV per atom in nine of ten, but about one magnetic run in fifty ended in another state."}, "notes": ["The moments are spins alone, and a site's is that within a sphere whose radius is about 0.4 of its atom's shortest bond.", "Without a U, the gap in r²SCAN+rVV10 of a compound with moments on an open d shell can be several times too narrow."], "caution": "Some of these results are doubtful; see the notes after them.", "values": {"magnetic_order": "antiferromagnetic", "kind_of_order_is_decided_in_this_method": false, "net_moment_μB_per_formula_unit": 0.0, "site_moments_μB": {"Mn": [4.24, -4.24]}, "list_of_orders": [{"order": "spins opposed in all of the Mn–Mn pairs at 5.05 Å and all at 7.38 Å", "energy_meV_per_magnetic_atom": -0.3}, {"order": "spins opposed in all of the Mn–Mn pairs at 5.05 Å and half at 7.38 Å", "energy_meV_per_magnetic_atom": -0.3}, {"order": "spins opposed in all of the Mn–Mn pairs at 5.05 Å and none at 7.38 Å", "energy_meV_per_magnetic_atom": -0.3}, {"order": "the ground state's order (spins opposed in none of the Mn–Mn pairs at 5.05 Å and all at 7.38 Å)", "energy_meV_per_magnetic_atom": -0.2}, {"order": "parallel spins", "energy_meV_per_magnetic_atom": 0}]}, "structure": {"cell": {"a": 5.046, "b": 11.635, "c": 9.096, "beta": 98.35}, "sites": [["Mn", "2a", 0, 0, 0], ["C", "4e", 0.0169, 0.2482, 0.9105], ["C", "4e", 0.0582, 0.6357, 0.0871], ["C", "4e", 0.2166, 0.1904, 0.8311], ["C", "4e", 0.2404, 0.6319, 0.988], ["O", "4e", 0.2424, 0.0822, 0.8513], ["O", "4e", 0.3096, 0.0255, 0.1899], ["O", "4e", 0.3488, 0.2508, 0.2527], ["N", "4e", 0.1134, 0.6857, 0.4985], ["N", "4e", 0.2669, 0.7395, 0.9384], ["H", "4e", -0.0084, 0.5652, 0.1492], ["H", "4e", 0.3381, 0.1062, 0.221], ["H", "4e", 0.3484, 0.5624, 0.9456], ["H", "4e", 0.3882, 0.7386, 0.362], ["H", "4e", 0.4834, 0.5124, 0.6844]], "relaxed_in": "r²SCAN+rVV10", "starting_structure": "a measured one from the Crystallography Open Database"}, "ground_state": {"method": "r²SCAN+rVV10", "program": "dft", "energy_above_hull_meV_per_atom": 177}, "notes_on_the_results": {"notes": ["By their coarse meshes of k-points, the list's energies can be several meV off.", "The lowest orders that were compared lie within 1 meV per magnetic atom of each other, so in this method the crystal would order only below about 10 K, if at all, unless other pairs of spins couple more strongly.", "Its volume ends 7% smaller than in the measured structure from which it began. The calculation leaves out thermal and zero-point expansion.", "The magnetic order is undecided, since the lowest states are too close to rank with confidence. One of them has a net moment of 5.0 μB per formula unit, and the values are for another. Spins are parallel out to 5.05 Å, and opposed in all of the Mn–Mn pairs at 7.38 Å and in all at 8.56 Å. The spins form alternating (010) layers, 5.8 Å apart.", "This is the lowest state found from six collinear starts. The list's distances and energies, per Mn, are from rougher runs with fewer k-points, on the structure relaxed from parallel spins. With the full k-points, and relaxed only where that promised a gain, this state lies 0.2 meV per Mn below parallel spins. Relaxing this order promised next to no gain, so its structure is the one to which the parallel start relaxed. The order that is lowest in the list has no final run to set against this one, so the pattern of the opposed spins is in doubt. The gap depends on the order: in r²SCAN+rVV10 and on the same k-points, another state, with a net moment of 5.0 μB per formula unit, has a gap that is 0.07 eV narrower. In the rougher runs, an opposed order at −0.3 meV per Mn has a gap in r²SCAN+rVV10 that is 0.20 eV wider than parallel spins'. The list leaves out further states, from −0.1 up."]}}